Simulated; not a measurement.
{"formula": "Y3AlO6", "space_group": "R-3", "property": "electronic permittivity and Born charges", "method": {"name": "HSE06 perturbation theory, with the ions held, on the structure from r²SCAN", "program": "dft", "known_error": "In our tests of HSE06 on 19 crystals without moments, the electronic permittivity was typically 2% from the measured one, and at worst 35% too low."}, "notes": ["The indices and the reflectance, at normal incidence, hold well below the gap and above the vibrations, and the polarisability is by Clausius and Mossotti's relation. A single permittivity is a mean over directions, and the single index and the reflectance follow from the mean electronic permittivity. The principal indices are listed lowest first, and the birefringence is their spread.", "Tensors have x along a and y in the plane of a and b, and a Born tensor is that of the atom at its site's listed position, with a row for each direction of the field. An element's sites are numbered in the structure's order.", "The structure's stability wasn't tested in HSE06.", "The remaining notes are on the crystal's structure and ground state.", "The gap in r²SCAN is typically 20 to 30% too narrow, by our tests."], "values": {"electronic_permittivity": 3.51, "refractive_index": 1.87, "principal_refractive_indices": [1.862, 1.877, 1.877], "birefringence": 0.016, "reflectance_below_the_gap": 0.092, "electronic_polarisability_Å3_per_formula_unit": 14.2, "electronic_permittivity_tensor": [[3.52, 0, 0], [0, 3.52, 0], [0, 0, 3.47]], "born_charges_e": [{"site": "Y", "mean": 3.58, "tensor": [[3.78, 0.08, 0.04], [0.07, 3.47, 0.12], [0.08, -0.12, 3.48]]}, {"site": "Al1", "mean": 3.09, "tensor": [[2.95, -0.03, 0], [0.03, 2.95, 0], [0, 0, 3.36]]}, {"site": "Al2", "mean": 3.19, "tensor": [[3.45, 0.11, 0], [-0.11, 3.45, 0], [0, 0, 2.68]]}, {"site": "O1", "mean": -2.33, "tensor": [[-2.56, 0.03, -0.07], [0.01, -2.58, 0.16], [-0.11, 0.18, -1.85]]}, {"site": "O2", "mean": -2.29, "tensor": [[-2.13, -0.11, -0.01], [-0.06, -2.12, 0.21], [0.04, 0.22, -2.64]]}]}, "structure": {"cell": {"a": 9.245, "c": 10.577}, "sites": [["Y", "18f", 0.0419, 0.2681, 0.2024], ["Al", "3a", 0, 0, 0], ["Al", "3b", 0, 0, 0.5], ["O", "18f", 0.0273, 0.1809, 0.8911], ["O", "18f", 0.0284, 0.1955, 0.4033]], "relaxed_in": "r²SCAN", "starting_structure": "a calculated one from the Materials Project"}, "ground_state": {"method": "r²SCAN", "program": "dft", "energy_above_hull_meV_per_atom": 59, "magnetic_order": "none"}, "notes_on_the_results": {"notes": ["The remaining notes are on the crystal's structure and ground state.", "Another structure of this formula, one from the Materials Project in space group Cmc2_1, lies 43 meV per atom below the crystal."]}, "run_times": {"this_property": ["HSE06 single point (20 atoms, 3×3×3 k-mesh): 41 s on 16 vCPUs (AMD EPYC).", "HSE06 DFPT permittivity and Born charges with their ground state (20 atoms, 3×3×3 k-mesh): 11 min on 16 vCPUs (Intel Xeon).", "Together these used 3.2 vCPU-hours."]}}